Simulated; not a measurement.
{"material": "amorphous Zr₀.₈Sr₀.₂O₁.₈ on GaN", "family": "amorphous insulators on GaN and silicon carbide", "design": {"channel": "GaN", "host": "Zr", "guest": "Sr", "share": 0.2, "nitrogen": 0}, "what": "one periodic stack of amorphous Zr₀.₈Sr₀.₂O₁.₈ and GaN(0001), with two interfaces", "formula": "Ga120Sr7Zr28H18N120O72", "method": "Quenched from the melt with the learned potential PET-MAD, and partly relaxed in r²SCAN with the channel's inner planes held. The barriers use this stack's line-up, HSE06 edges for the channel, and dielectric-dependent PBE0 edges for the vibrating glass. The channel is two mirrored halves, whose backs are capped with hydrogen and face each other across a gap.", "check_against_measurements": {"summary": "Barriers for holes were compared with 18 photoemission values from three groups, mostly of simple oxides on GaN. A change of insulator within one group's values was 0.63 eV off, against 1.03 eV for predicting no change, but among the metal oxides alone it was hardly better than predicting no change. Barriers for electrons failed the same check (1.6 eV off, no better than no change), and oxynitrides, the interface's own dipole and the other properties are unchecked.", "properties": {"barrier for holes": {"bar": "missed, with an error in a change of 0.63 eV, where 0.5 was allowed and predicting no change gives 1.03", "least_change_taken_as_resolved": "0.65 eV"}}, "failed": {"barrier for electrons": "an error in a change of 1.63 eV, against a bar of 0.50 and 1.60 for predicting no change"}}, "known_limit": "Against 12 measured cases on GaN and SiC, ten of this method's conduction edges were within about 0.8 eV, as often high as low. MgO's was about 3 eV too low, and that of an oxide of Al and Ti 1.5 eV too high. So a change in the barrier for electrons between insulators was no better than predicting none.", "caveats": ["By our own rule, a cell is partly crystallised if its cations' strongest Bragg peak is over half a perfect crystal's. Glassy ones have 0.15 to 0.4 of it, and some lie between.", "The hybrid's gaps of these glasses can miss those of real films by about 2 eV either way. Silica's is 9.9 eV against a measured 8.9 (Afanas'ev and Stesmans, 2000), and MgO's barriers on GaN are 2.3 eV for holes and 0.1 for electrons, against a measured 1.2 and 2.8 (Supardan and colleagues, 2019)."], "against_photoemission": "This very pair wasn't compared. In the check's ZrO₂ on GaN, the insulator's conduction edge over the channel's valence edge is 0.32 eV below one group's measured value, and the barrier for holes is 0.75 eV above one group's measured value. This design may miss by another amount.", "quench_ps": 13.8, "partly_crystallised": false, "strongest_bragg_peak_of_the_cations": 0.423, "barriers_ev": {"electrons": 1.911, "holes": 0.76}, "r2scan_gap_at_one_k_point_ev": 2.018, "largest_force_left_ev_angstrom": 0.044, "structure_from_learned_potential": {"lattice_angstrom": [[9.567, 5.524, 0.0], [-9.567, 5.524, 0.0], [0.0, 0.0, 45.296]], "sites_fractional": [["Ga", 0.0033, 0.5042, 0.6116], ["Ga", 0.1676, 0.841, 0.62], ["Ga", 0.0025, 0.0078, 0.6215], ["Ga", 0.1681, 0.3361, 0.6207], ["Ga", 0.3341, 0.6703, 0.6227], ["Ga", 0.3328, 0.1698, 0.6189], ["Ga", 0.4964, 0.4999, 0.6203], ["Ga", 0.668, 0.8397, 0.6206], ["Ga", 0.4965, 0.0014, 0.6176], ["Ga", 0.66, 0.3329, 0.6198], ["Ga", 0.8341, 0.6705, 0.6109], ["Ga", 0.8338, 0.1714, 0.6194], ["N", 0.1682, 0.6729, 0.6054], ["N", 0.3316, 0.0027, 0.604], ["N", 0.1661, 0.1714, 0.6051], ["N", 0.3316, 0.5044, 0.606], ["N", 0.4993, 0.8331, 0.6054], ["N", 0.4983, 0.3377, 0.6043], ["N", 0.6659, 0.6696, 0.606], ["N", 0.8356, 0.0048, 0.6057], ["N", 0.6667, 0.1703, 0.6051], ["N", 0.8332, 0.5013, 0.6051], ["N", 0.0001, 0.8385, 0.6052], ["N", 0.0011, 0.3363, 0.605], ["Ga", 0.17, 0.6698, 0.5617], ["Ga", 0.3336, 0.0011, 0.5617], ["Ga", 0.1669, 0.1675, 0.5624], ["Ga", 0.3326, 0.5006, 0.563], ["Ga", 0.4996, 0.8327, 0.5625], ["Ga", 0.4989, 0.3337, 0.562], ["Ga", 0.6636, 0.6669, 0.5616], ["Ga", 0.834, 0.0003, 0.5627], ["Ga", 0.6667, 0.1668, 0.5622], ["Ga", 0.8316, 0.4981, 0.5604], ["Ga", 0.0028, 0.8369, 0.5614], ["Ga", 0.0005, 0.3313, 0.5613], ["N", 0.0, 0.5, 0.548], ["N", 0.1667, 0.8333, 0.548], ["N", 0.0, 0.0, 0.548], ["N", 0.1667, 0.3333, 0.548], ["N", 0.3333, 0.6667, 0.548], ["N", 0.3333, 0.1667, 0.548], ["N", 0.5, 0.5, 0.548], ["N", 0.6667, 0.8333, 0.548], ["N", 0.5, 0.0, 0.548], ["N", 0.6667, 0.3333, 0.548], ["N", 0.8333, 0.6667, 0.548], ["N", 0.8333, 0.1667, 0.548], ["Ga", 0.0, 0.5, 0.5047], ["Ga", 0.1667, 0.8333, 0.5047], ["Ga", 0.0, 0.0, 0.5047], ["Ga", 0.1667, 0.3333, 0.5047], ["Ga", 0.3333, 0.6667, 0.5047], ["Ga", 0.3333, 0.1667, 0.5047], ["Ga", 0.5, 0.5, 0.5047], ["Ga", 0.6667, 0.8333, 0.5047], ["Ga", 0.5, 0.0, 0.5047], ["Ga", 0.6667, 0.3333, 0.5047], ["Ga", 0.8333, 0.6667, 0.5047], ["Ga", 0.8333, 0.1667, 0.5047], ["N", 0.1667, 0.6667, 0.4906], ["N", 0.3333, 1.0, 0.4906], ["N", 0.1667, 0.1667, 0.4906], ["N", 0.3333, 0.5, 0.4906], ["N", 0.5, 0.8333, 0.4906], ["N", 0.5, 0.3333, 0.4906], ["N", 0.6667, 0.6667, 0.4906], ["N", 0.8333, 1.0, 0.4906], ["N", 0.6667, 0.1667, 0.4906], ["N", 0.8333, 0.5, 0.4906], ["N", 0.0, 0.8333, 0.4906], ["N", 1.0, 0.3333, 0.4906], ["Ga", 0.1667, 0.6667, 0.4474], ["Ga", 0.3333, 1.0, 0.4474], ["Ga", 0.1667, 0.1667, 0.4474], ["Ga", 0.3333, 0.5, 0.4474], ["Ga", 0.5, 0.8333, 0.4474], ["Ga", 0.5, 0.3333, 0.4474], ["Ga", 0.6667, 0.6667, 0.4474], ["Ga", 0.8333, 1.0, 0.4474], ["Ga", 0.6667, 0.1667, 0.4474], ["Ga", 0.8333, 0.5, 0.4474], ["Ga", 0.0, 0.8333, 0.4474], ["Ga", 1.0, 0.3333, 0.4474], ["N", 0.0, 0.5, 0.4333], ["N", 0.1667, 0.8333, 0.4333], ["N", 0.0, 0.0, 0.4333], ["N", 0.1667, 0.3333, 0.4333], ["N", 0.3333, 0.6667, 0.4333], ["N", 0.3333, 0.1667, 0.4333], ["N", 0.5, 0.5, 0.4333], ["N", 0.6667, 0.8333, 0.4333], ["N", 0.5, 0.0, 0.4333], ["N", 0.6667, 0.3333, 0.4333], ["N", 0.8333, 0.6667, 0.4333], ["N", 0.8333, 0.1667, 0.4333], ["Ga", 0.0, 0.5, 0.3901], ["Ga", 0.1667, 0.8333, 0.3901], ["Ga", 0.0, 0.0, 0.3901], ["Ga", 0.1667, 0.3333, 0.3901], ["Ga", 0.3333, 0.6667, 0.3901], ["Ga", 0.3333, 0.1667, 0.3901], ["Ga", 0.5, 0.5, 0.3901], ["Ga", 0.6667, 0.8333, 0.3901], ["Ga", 0.5, 0.0, 0.3901], ["Ga", 0.6667, 0.3333, 0.3901], ["Ga", 0.8333, 0.6667, 0.3901], ["Ga", 0.8333, 0.1667, 0.3901], ["N", 0.1667, 0.6667, 0.3759], ["N", 0.3333, 1.0, 0.3759], ["N", 0.1667, 0.1667, 0.3759], ["N", 0.3333, 0.5, 0.3759], ["N", 0.5, 0.8333, 0.3759], ["N", 0.5, 0.3333, 0.3759], ["N", 0.6667, 0.6667, 0.3759], ["N", 0.8333, 1.0, 0.3759], ["N", 0.6667, 0.1667, 0.3759], ["N", 0.8333, 0.5, 0.3759], ["N", 0.0, 0.8333, 0.3759], ["N", 1.0, 0.3333, 0.3759], ["H", 0.3333, 1.0, 0.3534], ["H", 0.1667, 0.1667, 0.3534], ["H", 0.3333, 0.5, 0.3534], ["H", 0.5, 0.8333, 0.3534], ["H", 0.6667, 0.6667, 0.3534], ["H", 0.6667, 0.1667, 0.3534], ["H", 0.8333, 0.5, 0.3534], ["H", 0.0, 0.8333, 0.3534], ["H", 1.0, 0.3333, 0.3534], ["Ga", 0.001, 0.5, 0.999], ["Ga", 0.1672, 0.8351, 0.9995], ["Ga", 0.9972, 0.9968, 0.0006], ["Ga", 0.1687, 0.3334, 0.0006], ["Ga", 0.3314, 0.6654, 0.0001], ["Ga", 0.3371, 0.1692, 0.0009], ["Ga", 0.5019, 0.5014, 0.0002], ["Ga", 0.6599, 0.8319, 0.0001], ["Ga", 0.5017, 0.0025, 0.0009], ["Ga", 0.6697, 0.3333, 1.0], ["Ga", 0.8337, 0.6668, 0.9993], ["Ga", 0.8345, 0.1665, 0.0005], ["N", 0.1658, 0.6665, 0.0137], ["N", 0.3336, 0.0009, 0.0139], ["N", 0.1666, 0.1658, 0.0141], ["N", 0.3345, 0.5003, 0.0141], ["N", 0.4947, 0.8326, 0.015], ["N", 0.5038, 0.3357, 0.0144], ["N", 0.6675, 0.6676, 0.0138], ["N", 0.8305, 0.9983, 0.0139], ["N", 0.6688, 0.1676, 0.0147], ["N", 0.8351, 0.5, 0.0136], ["N", 0.0001, 0.8328, 0.0144], ["N", 0.0021, 0.3346, 0.0139], ["Ga", 0.1665, 0.6666, 0.0569], ["Ga", 0.3332, 0.9998, 0.0572], ["Ga", 0.1666, 0.1665, 0.0573], ["Ga", 0.3338, 0.5003, 0.0573], ["Ga", 0.4993, 0.8331, 0.0575], ["Ga", 0.5009, 0.3339, 0.0573], ["Ga", 0.6672, 0.6669, 0.057], ["Ga", 0.8329, 0.9997, 0.0572], ["Ga", 0.667, 0.167, 0.0575], ["Ga", 0.8338, 0.5002, 0.0569], ["Ga", 0.0001, 0.8331, 0.0572], ["Ga", 0.0004, 0.3339, 0.0571], ["N", 0.0, 0.5, 0.0715], ["N", 0.1667, 0.8333, 0.0715], ["N", 0.0, 0.0, 0.0715], ["N", 0.1667, 0.3333, 0.0715], ["N", 0.3333, 0.6667, 0.0715], ["N", 0.3333, 0.1667, 0.0715], ["N", 0.5, 0.5, 0.0715], ["N", 0.6667, 0.8333, 0.0715], ["N", 0.5, 0.0, 0.0715], ["N", 0.6667, 0.3333, 0.0715], ["N", 0.8333, 0.6667, 0.0715], ["N", 0.8333, 0.1667, 0.0715], ["Ga", 0.0, 0.5, 0.1147], ["Ga", 0.1667, 0.8333, 0.1147], ["Ga", 0.0, 0.0, 0.1147], ["Ga", 0.1667, 0.3333, 0.1147], ["Ga", 0.3333, 0.6667, 0.1147], ["Ga", 0.3333, 0.1667, 0.1147], ["Ga", 0.5, 0.5, 0.1147], ["Ga", 0.6667, 0.8333, 0.1147], ["Ga", 0.5, 0.0, 0.1147], ["Ga", 0.6667, 0.3333, 0.1147], ["Ga", 0.8333, 0.6667, 0.1147], ["Ga", 0.8333, 0.1667, 0.1147], ["N", 0.1667, 0.6667, 0.1288], ["N", 0.3333, 1.0, 0.1288], ["N", 0.1667, 0.1667, 0.1288], ["N", 0.3333, 0.5, 0.1288], ["N", 0.5, 0.8333, 0.1288], ["N", 0.5, 0.3333, 0.1288], ["N", 0.6667, 0.6667, 0.1288], ["N", 0.8333, 1.0, 0.1288], ["N", 0.6667, 0.1667, 0.1288], ["N", 0.8333, 0.5, 0.1288], ["N", 0.0, 0.8333, 0.1288], ["N", 1.0, 0.3333, 0.1288], ["Ga", 0.1667, 0.6667, 0.172], ["Ga", 0.3333, 1.0, 0.172], ["Ga", 0.1667, 0.1667, 0.172], ["Ga", 0.3333, 0.5, 0.172], ["Ga", 0.5, 0.8333, 0.172], ["Ga", 0.5, 0.3333, 0.172], ["Ga", 0.6667, 0.6667, 0.172], ["Ga", 0.8333, 1.0, 0.172], ["Ga", 0.6667, 0.1667, 0.172], ["Ga", 0.8333, 0.5, 0.172], ["Ga", 0.0, 0.8333, 0.172], ["Ga", 1.0, 0.3333, 0.172], ["N", 0.0, 0.5, 0.1861], ["N", 0.1667, 0.8333, 0.1861], ["N", 0.0, 0.0, 0.1861], ["N", 0.1667, 0.3333, 0.1861], ["N", 0.3333, 0.6667, 0.1861], ["N", 0.3333, 0.1667, 0.1861], ["N", 0.5, 0.5, 0.1861], ["N", 0.6667, 0.8333, 0.1861], ["N", 0.5, 0.0, 0.1861], ["N", 0.6667, 0.3333, 0.1861], ["N", 0.8333, 0.6667, 0.1861], ["N", 0.8333, 0.1667, 0.1861], ["Ga", 0.0, 0.5, 0.2293], ["Ga", 0.1667, 0.8333, 0.2293], ["Ga", 0.0, 0.0, 0.2293], ["Ga", 0.1667, 0.3333, 0.2293], ["Ga", 0.3333, 0.6667, 0.2293], ["Ga", 0.3333, 0.1667, 0.2293], ["Ga", 0.5, 0.5, 0.2293], ["Ga", 0.6667, 0.8333, 0.2293], ["Ga", 0.5, 0.0, 0.2293], ["Ga", 0.6667, 0.3333, 0.2293], ["Ga", 0.8333, 0.6667, 0.2293], ["Ga", 0.8333, 0.1667, 0.2293], ["N", 0.1667, 0.6667, 0.2435], ["N", 0.3333, 1.0, 0.2435], ["N", 0.1667, 0.1667, 0.2435], ["N", 0.3333, 0.5, 0.2435], ["N", 0.5, 0.8333, 0.2435], ["N", 0.5, 0.3333, 0.2435], ["N", 0.6667, 0.6667, 0.2435], ["N", 0.8333, 1.0, 0.2435], ["N", 0.6667, 0.1667, 0.2435], ["N", 0.8333, 0.5, 0.2435], ["N", 0.0, 0.8333, 0.2435], ["N", 1.0, 0.3333, 0.2435], ["H", 0.3333, 1.0, 0.266], ["H", 0.1667, 0.1667, 0.266], ["H", 0.3333, 0.5, 0.266], ["H", 0.5, 0.8333, 0.266], ["H", 0.6667, 0.6667, 0.266], ["H", 0.6667, 0.1667, 0.266], ["H", 0.8333, 0.5, 0.266], ["H", 0.0, 0.8333, 0.266], ["H", 1.0, 0.3333, 0.266], ["O", 0.0081, 0.5031, 0.9569], ["Zr", 0.149, 0.9944, 0.8143], ["O", 0.7469, 0.8341, 0.7346], ["Sr", 0.8657, 0.4809, 0.8027], ["O", 0.6291, 0.2495, 0.7708], ["O", 0.179, 0.4619, 0.904], ["O", 0.0214, 0.9136, 0.7235], ["Sr", 0.0844, 0.267, 0.8005], ["O", 0.1418, 0.8447, 0.7843], ["O", 0.9287, 0.7527, 0.9032], ["Zr", 0.6552, 0.0072, 0.682], ["O", 0.3295, 0.3252, 0.9122], ["O", 0.5577, 0.7155, 0.7884], ["O", 0.8463, 0.6689, 0.9589], ["O", 0.5194, 0.0108, 0.9601], ["O", 0.158, 0.3475, 0.6613], ["O", 0.1938, 0.0354, 0.9038], ["Zr", 0.1762, 0.2752, 0.873], ["O", 0.6212, 0.1644, 0.7059], ["Zr", 0.5441, 0.7844, 0.7452], ["Sr", 0.6995, 0.6618, 0.6925], ["Sr", 0.5372, 0.8316, 0.8629], ["O", 0.0318, 0.0192, 0.6607], ["O", 0.748, 0.9448, 0.8268], ["O", 0.3391, 0.1747, 0.6586], ["Zr", 0.1161, 0.5636, 0.7427], ["O", 0.742, 0.2398, 0.8216], ["Zr", 0.3577, 0.0424, 0.8851], ["Zr", 0.5314, 0.2034, 0.8165], ["O", 0.001, 0.5916, 0.8456], ["Zr", 0.5247, 0.347, 0.9336], ["Zr", 0.3539, 0.514, 0.9315], ["O", 0.3359, 0.2937, 0.705], ["O", 0.9248, 0.3676, 0.7236], ["O", 0.339, 0.1247, 0.7958], ["Zr", 0.0098, 0.6785, 0.9366], ["Sr", 0.5413, 0.4558, 0.7649], ["O", 0.6159, 0.4197, 0.8186], ["O", 0.9465, 0.8267, 0.8341], ["O", 0.663, 0.3216, 0.9589], ["O", 0.0777, 0.3581, 0.8502], ["O", 0.3138, 0.6793, 0.6625], ["Zr", 0.9823, 0.7782, 0.758], ["O", 0.3096, 0.6592, 0.8403], ["O", 0.9924, 0.982, 0.7813], ["O", 0.8446, 0.19, 0.9596], ["Zr", 0.9162, 0.0203, 0.7421], ["O", 0.6522, 0.3617, 0.6583], ["O", 0.6105, 0.9896, 0.7604], ["O", 0.4928, 0.9946, 0.658], ["Zr", 0.4796, 0.8412, 0.935], ["O", 0.3275, 0.4301, 0.7886], ["Zr", 0.3333, 0.6003, 0.7978], ["O", 0.2146, 0.9227, 0.8503], ["O", 0.7996, 0.6762, 0.7817], ["O", 0.8709, 0.1568, 0.7705], ["O", 0.3445, 0.1888, 0.9601], ["Zr", 0.0289, 0.7631, 0.867], ["O", 0.6413, 0.6629, 0.8481], ["O", 0.3371, 0.7041, 0.7601], ["Zr", 0.1662, 0.1394, 0.9373], ["O", 0.0002, 0.0006, 0.9598], ["Zr", 0.742, 0.2125, 0.7411], ["O", 0.4548, 0.215, 0.8566], ["O", 0.1156, 0.499, 0.7852], ["O", 0.6252, 0.8222, 0.9608], ["O", 0.1608, 0.8246, 0.9589], ["Zr", 0.5429, 0.452, 0.8583], ["Zr", 0.6998, 0.0626, 0.8025], ["O", 0.171, 0.8521, 0.6597], ["O", 0.6176, 0.431, 0.716], ["O", 0.1359, 0.1417, 0.8395], ["O", 0.1862, 0.7491, 0.7215], ["Zr", 0.1428, 0.5521, 0.8656], ["O", 0.4856, 0.6035, 0.721], ["O", 0.6166, 0.4687, 0.8989], ["O", 0.52, 0.1799, 0.9116], ["O", 0.3576, 0.428, 0.8566], ["O", 0.8409, 0.1864, 0.66], ["O", 0.1718, 0.3335, 0.9589], ["O", 0.3326, 0.6555, 0.9585], ["Zr", 0.997, 0.2769, 0.6938], ["O", 0.4786, 0.6819, 0.9082], ["O", 0.0399, 0.1828, 0.9092], ["O", 0.4937, 0.4908, 0.9587], ["Sr", 0.3689, 0.9652, 0.7587], ["O", 0.6833, 0.861, 0.6608], ["Zr", 0.3082, 0.8396, 0.6862], ["Zr", 0.5166, 0.267, 0.6911], ["Zr", 0.1797, 0.0772, 0.6916], ["O", 0.9493, 0.586, 0.7526], ["O", 0.3964, 0.8932, 0.8969], ["Zr", 0.6818, 0.1622, 0.9305], ["O", 0.4926, 0.5232, 0.6601], ["O", 0.8136, 0.0953, 0.7135], ["O", 0.6601, 0.9848, 0.9121], ["O", 0.3328, 0.0365, 0.7071], ["O", 0.4966, 0.8695, 0.7087], ["O", 0.848, 0.307, 0.9078], ["O", 0.5042, 0.0016, 0.8163], ["Sr", 0.7961, 0.8403, 0.9278], ["Zr", 0.7565, 0.7726, 0.8149], ["O", 0.1116, 0.6716, 0.8972], ["Zr", 0.3424, 0.4683, 0.6915], ["Zr", 0.004, 0.3344, 0.9324], ["O", 0.175, 0.4634, 0.7124], ["O", 0.0706, 0.1673, 0.7155]]}, "structure_after_r2scan": {"lattice_angstrom": [[9.567, 5.524, 0.0], [-9.567, 5.524, 0.0], [0.0, 0.0, 45.296]], "sites_fractional": [["Ga", 0.0031, 0.5025, 0.6122], ["Ga", 0.1669, 0.8392, 0.6209], ["Ga", 0.0016, 0.0055, 0.6218], ["Ga", 0.1675, 0.3332, 0.6212], ["Ga", 0.3328, 0.6677, 0.6219], ["Ga", 0.3325, 0.1669, 0.6194], ["Ga", 0.4948, 0.4967, 0.6207], ["Ga", 0.6673, 0.8359, 0.6205], ["Ga", 0.4962, 0.9984, 0.618], ["Ga", 0.6593, 0.3295, 0.62], ["Ga", 0.8339, 0.6687, 0.6111], ["Ga", 0.8324, 0.1681, 0.6199], ["N", 0.1669, 0.6718, 0.6053], ["N", 0.3313, 1.0, 0.6043], ["N", 0.1662, 0.1691, 0.6052], ["N", 0.3306, 0.5014, 0.606], ["N", 0.4993, 0.831, 0.6052], ["N", 0.4979, 0.3352, 0.6045], ["N", 0.6646, 0.666, 0.6059], ["N", 0.8348, 0.0023, 0.6057], ["N", 0.6662, 0.1673, 0.6052], ["N", 0.8324, 0.4989, 0.6052], ["N", 0.0, 0.8369, 0.6053], ["N", 0.0004, 0.3341, 0.6054], ["Ga", 0.1696, 0.6699, 0.5619], ["Ga", 0.3336, 0.0008, 0.5621], ["Ga", 0.167, 0.1673, 0.5627], ["Ga", 0.3324, 0.5001, 0.5631], ["Ga", 0.4997, 0.8328, 0.5626], ["Ga", 0.4988, 0.3333, 0.5623], ["Ga", 0.6634, 0.6666, 0.5618], ["Ga", 0.8339, 0.0002, 0.5629], ["Ga", 0.6664, 0.1662, 0.5624], ["Ga", 0.8316, 0.4978, 0.5607], ["Ga", 0.003, 0.837, 0.5617], ["Ga", 0.0005, 0.331, 0.5617], ["N", 0.0, 0.5, 0.548], ["N", 0.1667, 0.8333, 0.548], ["N", 0.0, 0.0, 0.548], ["N", 0.1667, 0.3333, 0.548], ["N", 0.3333, 0.6667, 0.548], ["N", 0.3333, 0.1667, 0.548], ["N", 0.5, 0.5, 0.548], ["N", 0.6667, 0.8333, 0.548], ["N", 0.5, 0.0, 0.548], ["N", 0.6667, 0.3333, 0.548], ["N", 0.8333, 0.6667, 0.548], ["N", 0.8333, 0.1667, 0.548], ["Ga", 0.0, 0.5, 0.5047], ["Ga", 0.1667, 0.8333, 0.5047], ["Ga", 0.0, 0.0, 0.5047], ["Ga", 0.1667, 0.3333, 0.5047], ["Ga", 0.3333, 0.6667, 0.5047], ["Ga", 0.3333, 0.1667, 0.5047], ["Ga", 0.5, 0.5, 0.5047], ["Ga", 0.6667, 0.8333, 0.5047], ["Ga", 0.5, 0.0, 0.5047], ["Ga", 0.6667, 0.3333, 0.5047], ["Ga", 0.8333, 0.6667, 0.5047], ["Ga", 0.8333, 0.1667, 0.5047], ["N", 0.1667, 0.6667, 0.4906], ["N", 0.3333, 1.0, 0.4906], ["N", 0.1667, 0.1667, 0.4906], ["N", 0.3333, 0.5, 0.4906], ["N", 0.5, 0.8333, 0.4906], ["N", 0.5, 0.3333, 0.4906], ["N", 0.6667, 0.6667, 0.4906], ["N", 0.8333, 1.0, 0.4906], ["N", 0.6667, 0.1667, 0.4906], ["N", 0.8333, 0.5, 0.4906], ["N", 0.0, 0.8333, 0.4906], ["N", 1.0, 0.3333, 0.4906], ["Ga", 0.1667, 0.6667, 0.4474], ["Ga", 0.3333, 1.0, 0.4474], ["Ga", 0.1667, 0.1667, 0.4474], ["Ga", 0.3333, 0.5, 0.4474], ["Ga", 0.5, 0.8333, 0.4474], ["Ga", 0.5, 0.3333, 0.4474], ["Ga", 0.6667, 0.6667, 0.4474], ["Ga", 0.8333, 1.0, 0.4474], ["Ga", 0.6667, 0.1667, 0.4474], ["Ga", 0.8333, 0.5, 0.4474], ["Ga", 0.0, 0.8333, 0.4474], ["Ga", 1.0, 0.3333, 0.4474], ["N", 0.0, 0.5, 0.4333], ["N", 0.1667, 0.8333, 0.4333], ["N", 0.0, 0.0, 0.4333], ["N", 0.1667, 0.3333, 0.4333], ["N", 0.3333, 0.6667, 0.4333], ["N", 0.3333, 0.1667, 0.4333], ["N", 0.5, 0.5, 0.4333], ["N", 0.6667, 0.8333, 0.4333], ["N", 0.5, 0.0, 0.4333], ["N", 0.6667, 0.3333, 0.4333], ["N", 0.8333, 0.6667, 0.4333], ["N", 0.8333, 0.1667, 0.4333], ["Ga", 0.0, 0.5, 0.3901], ["Ga", 0.1667, 0.8333, 0.3901], ["Ga", 0.0, 0.0, 0.3901], ["Ga", 0.1667, 0.3333, 0.3901], ["Ga", 0.3333, 0.6667, 0.3901], ["Ga", 0.3333, 0.1667, 0.3901], ["Ga", 0.5, 0.5, 0.3901], ["Ga", 0.6667, 0.8333, 0.3901], ["Ga", 0.5, 0.0, 0.3901], ["Ga", 0.6667, 0.3333, 0.3901], ["Ga", 0.8333, 0.6667, 0.3901], ["Ga", 0.8333, 0.1667, 0.3901], ["N", 0.1667, 0.6667, 0.3759], ["N", 0.3333, 1.0, 0.3759], ["N", 0.1667, 0.1667, 0.3759], ["N", 0.3333, 0.5, 0.3759], ["N", 0.5, 0.8333, 0.3759], ["N", 0.5, 0.3333, 0.3759], ["N", 0.6667, 0.6667, 0.3759], ["N", 0.8333, 1.0, 0.3759], ["N", 0.6667, 0.1667, 0.3759], ["N", 0.8333, 0.5, 0.3759], ["N", 0.0, 0.8333, 0.3759], ["N", 1.0, 0.3333, 0.3759], ["H", 0.3333, 1.0, 0.3534], ["H", 0.1667, 0.1667, 0.3534], ["H", 0.3333, 0.5, 0.3534], ["H", 0.5, 0.8333, 0.3534], ["H", 0.6667, 0.6667, 0.3534], ["H", 0.6667, 0.1667, 0.3534], ["H", 0.8333, 0.5, 0.3534], ["H", 0.0, 0.8333, 0.3534], ["H", 1.0, 0.3333, 0.3534], ["Ga", 0.0014, 0.4987, 0.9992], ["Ga", 0.1675, 0.8333, 0.9993], ["Ga", 0.9985, 0.9957, 0.0014], ["Ga", 0.1688, 0.3322, 0.0011], ["Ga", 0.3324, 0.6646, 0.0005], ["Ga", 0.338, 0.1678, 0.0015], ["Ga", 0.5028, 0.5003, 0.0002], ["Ga", 0.662, 0.8307, 0.9995], ["Ga", 0.5022, 0.0005, 0.0009], ["Ga", 0.6699, 0.3321, 1.0], ["Ga", 0.8346, 0.6656, 0.9993], ["Ga", 0.8343, 0.1652, 0.0005], ["N", 0.1665, 0.6654, 0.0139], ["N", 0.3342, 0.999, 0.014], ["N", 0.1679, 0.1652, 0.0145], ["N", 0.3353, 0.4992, 0.0143], ["N", 0.4969, 0.8316, 0.0149], ["N", 0.5046, 0.335, 0.0145], ["N", 0.6683, 0.6666, 0.0138], ["N", 0.8315, 0.9976, 0.014], ["N", 0.6689, 0.1664, 0.0147], ["N", 0.8354, 0.4986, 0.0138], ["N", 0.0011, 0.8313, 0.0147], ["N", 0.002, 0.3332, 0.014], ["Ga", 0.1665, 0.6665, 0.0569], ["Ga", 0.3331, 0.9993, 0.0572], ["Ga", 0.1667, 0.1665, 0.0574], ["Ga", 0.3339, 0.5002, 0.0573], ["Ga", 0.4996, 0.8331, 0.0574], ["Ga", 0.5011, 0.334, 0.0574], ["Ga", 0.6673, 0.6669, 0.0569], ["Ga", 0.8326, 0.9995, 0.0571], ["Ga", 0.667, 0.1669, 0.0574], ["Ga", 0.8338, 0.5, 0.0568], ["Ga", 0.0001, 0.8326, 0.0572], ["Ga", 0.0002, 0.3338, 0.0571], ["N", 0.0, 0.5, 0.0715], ["N", 0.1667, 0.8333, 0.0715], ["N", 0.0, 0.0, 0.0715], ["N", 0.1667, 0.3333, 0.0715], ["N", 0.3333, 0.6667, 0.0715], ["N", 0.3333, 0.1667, 0.0715], ["N", 0.5, 0.5, 0.0715], ["N", 0.6667, 0.8333, 0.0715], ["N", 0.5, 0.0, 0.0715], ["N", 0.6667, 0.3333, 0.0715], ["N", 0.8333, 0.6667, 0.0715], ["N", 0.8333, 0.1667, 0.0715], ["Ga", 0.0, 0.5, 0.1147], ["Ga", 0.1667, 0.8333, 0.1147], ["Ga", 0.0, 0.0, 0.1147], ["Ga", 0.1667, 0.3333, 0.1147], ["Ga", 0.3333, 0.6667, 0.1147], ["Ga", 0.3333, 0.1667, 0.1147], ["Ga", 0.5, 0.5, 0.1147], ["Ga", 0.6667, 0.8333, 0.1147], ["Ga", 0.5, 0.0, 0.1147], ["Ga", 0.6667, 0.3333, 0.1147], ["Ga", 0.8333, 0.6667, 0.1147], ["Ga", 0.8333, 0.1667, 0.1147], ["N", 0.1667, 0.6667, 0.1288], ["N", 0.3333, 1.0, 0.1288], ["N", 0.1667, 0.1667, 0.1288], ["N", 0.3333, 0.5, 0.1288], ["N", 0.5, 0.8333, 0.1288], ["N", 0.5, 0.3333, 0.1288], ["N", 0.6667, 0.6667, 0.1288], ["N", 0.8333, 1.0, 0.1288], ["N", 0.6667, 0.1667, 0.1288], ["N", 0.8333, 0.5, 0.1288], ["N", 0.0, 0.8333, 0.1288], ["N", 1.0, 0.3333, 0.1288], ["Ga", 0.1667, 0.6667, 0.172], ["Ga", 0.3333, 1.0, 0.172], ["Ga", 0.1667, 0.1667, 0.172], ["Ga", 0.3333, 0.5, 0.172], ["Ga", 0.5, 0.8333, 0.172], ["Ga", 0.5, 0.3333, 0.172], ["Ga", 0.6667, 0.6667, 0.172], ["Ga", 0.8333, 1.0, 0.172], ["Ga", 0.6667, 0.1667, 0.172], ["Ga", 0.8333, 0.5, 0.172], ["Ga", 0.0, 0.8333, 0.172], ["Ga", 1.0, 0.3333, 0.172], ["N", 0.0, 0.5, 0.1861], ["N", 0.1667, 0.8333, 0.1861], ["N", 0.0, 0.0, 0.1861], ["N", 0.1667, 0.3333, 0.1861], ["N", 0.3333, 0.6667, 0.1861], ["N", 0.3333, 0.1667, 0.1861], ["N", 0.5, 0.5, 0.1861], ["N", 0.6667, 0.8333, 0.1861], ["N", 0.5, 0.0, 0.1861], ["N", 0.6667, 0.3333, 0.1861], ["N", 0.8333, 0.6667, 0.1861], ["N", 0.8333, 0.1667, 0.1861], ["Ga", 0.0, 0.5, 0.2293], ["Ga", 0.1667, 0.8333, 0.2293], ["Ga", 0.0, 0.0, 0.2293], ["Ga", 0.1667, 0.3333, 0.2293], ["Ga", 0.3333, 0.6667, 0.2293], ["Ga", 0.3333, 0.1667, 0.2293], ["Ga", 0.5, 0.5, 0.2293], ["Ga", 0.6667, 0.8333, 0.2293], ["Ga", 0.5, 0.0, 0.2293], ["Ga", 0.6667, 0.3333, 0.2293], ["Ga", 0.8333, 0.6667, 0.2293], ["Ga", 0.8333, 0.1667, 0.2293], ["N", 0.1667, 0.6667, 0.2435], ["N", 0.3333, 1.0, 0.2435], ["N", 0.1667, 0.1667, 0.2435], ["N", 0.3333, 0.5, 0.2435], ["N", 0.5, 0.8333, 0.2435], ["N", 0.5, 0.3333, 0.2435], ["N", 0.6667, 0.6667, 0.2435], ["N", 0.8333, 1.0, 0.2435], ["N", 0.6667, 0.1667, 0.2435], ["N", 0.8333, 0.5, 0.2435], ["N", 0.0, 0.8333, 0.2435], ["N", 1.0, 0.3333, 0.2435], ["H", 0.3333, 1.0, 0.266], ["H", 0.1667, 0.1667, 0.266], ["H", 0.3333, 0.5, 0.266], ["H", 0.5, 0.8333, 0.266], ["H", 0.6667, 0.6667, 0.266], ["H", 0.6667, 0.1667, 0.266], ["H", 0.8333, 0.5, 0.266], ["H", 0.0, 0.8333, 0.266], ["H", 1.0, 0.3333, 0.266], ["O", 0.0078, 0.4982, 0.9575], ["Zr", 0.1396, 0.967, 0.8142], ["O", 0.7422, 0.814, 0.735], ["Sr", 0.8612, 0.4628, 0.8019], ["O", 0.6139, 0.2293, 0.7691], ["O", 0.1765, 0.454, 0.9052], ["O", 0.0194, 0.8948, 0.7228], ["Sr", 0.0802, 0.2488, 0.8012], ["O", 0.1309, 0.8163, 0.7841], ["O", 0.9381, 0.7588, 0.9035], ["Zr", 0.6526, 0.9937, 0.6821], ["O", 0.3322, 0.3255, 0.914], ["O", 0.5541, 0.7086, 0.7888], ["O", 0.8474, 0.6646, 0.9592], ["O", 0.5193, 0.0042, 0.9604], ["O", 0.1568, 0.3369, 0.6617], ["O", 0.1993, 0.0612, 0.9004], ["Zr", 0.1705, 0.2416, 0.8736], ["O", 0.6216, 0.149, 0.7063], ["Zr", 0.5381, 0.7654, 0.7448], ["Sr", 0.6956, 0.6421, 0.693], ["Sr", 0.5238, 0.8128, 0.8622], ["O", 0.0268, 0.0163, 0.661], ["O", 0.7485, 0.9238, 0.8287], ["O", 0.3379, 0.1645, 0.6589], ["Zr", 0.1117, 0.5444, 0.7425], ["O", 0.7414, 0.2156, 0.8182], ["Zr", 0.3521, 0.0307, 0.885], ["Zr", 0.5297, 0.1777, 0.815], ["O", 0.9882, 0.5613, 0.8457], ["Zr", 0.5231, 0.3431, 0.9334], ["Zr", 0.3514, 0.5097, 0.9317], ["O", 0.3326, 0.2713, 0.7065], ["O", 0.9219, 0.3444, 0.7249], ["O", 0.3322, 0.0946, 0.7964], ["Zr", 0.008, 0.6733, 0.9367], ["Sr", 0.5333, 0.4273, 0.7645], ["O", 0.6122, 0.3935, 0.8178], ["O", 0.9369, 0.7964, 0.8328], ["O", 0.6608, 0.3173, 0.9591], ["O", 0.0701, 0.3283, 0.852], ["O", 0.3055, 0.6739, 0.6611], ["Zr", 0.9728, 0.7562, 0.7574], ["O", 0.2993, 0.6309, 0.8405], ["O", 0.9853, 0.9553, 0.7809], ["O", 0.8414, 0.184, 0.9597], ["Zr", 0.9135, 0.0001, 0.7418], ["O", 0.6539, 0.3486, 0.6588], ["O", 0.6041, 0.9719, 0.7603], ["O", 0.492, 0.9877, 0.6582], ["Zr", 0.4818, 0.8362, 0.9349], ["O", 0.326, 0.4146, 0.789], ["Zr", 0.3279, 0.583, 0.7978], ["O", 0.202, 0.8996, 0.8519], ["O", 0.7892, 0.6508, 0.7809], ["O", 0.8664, 0.1297, 0.7706], ["O", 0.3446, 0.1828, 0.9609], ["Zr", 0.0178, 0.7366, 0.8667], ["O", 0.6282, 0.6352, 0.8465], ["O", 0.3322, 0.6866, 0.7597], ["Zr", 0.1695, 0.1417, 0.9386], ["O", 0.0062, 0.999, 0.9609], ["Zr", 0.7352, 0.1897, 0.7423], ["O", 0.4598, 0.1913, 0.8559], ["O", 0.1117, 0.4806, 0.7851], ["O", 0.6345, 0.8226, 0.9601], ["O", 0.1607, 0.8198, 0.9588], ["Zr", 0.5386, 0.4269, 0.8571], ["Zr", 0.6959, 0.0319, 0.8026], ["O", 0.1656, 0.8509, 0.6608], ["O", 0.6128, 0.4129, 0.7153], ["O", 0.1252, 0.1134, 0.8386], ["O", 0.1832, 0.7303, 0.7205], ["Zr", 0.1296, 0.5232, 0.8655], ["O", 0.4812, 0.5832, 0.7217], ["O", 0.6171, 0.4512, 0.8976], ["O", 0.5095, 0.1677, 0.9129], ["O", 0.3488, 0.3911, 0.8566], ["O", 0.8363, 0.1743, 0.6604], ["O", 0.1702, 0.3292, 0.9596], ["O", 0.3373, 0.655, 0.9593], ["Zr", 0.9932, 0.258, 0.6942], ["O", 0.4772, 0.6757, 0.9084], ["O", 0.0337, 0.1737, 0.9109], ["O", 0.4933, 0.4864, 0.959], ["Sr", 0.3591, 0.9422, 0.7578], ["O", 0.6791, 0.8475, 0.6607], ["Zr", 0.3048, 0.8272, 0.6861], ["Zr", 0.5142, 0.2474, 0.691], ["Zr", 0.1747, 0.057, 0.6915], ["O", 0.9445, 0.5661, 0.7517], ["O", 0.3888, 0.8814, 0.8981], ["Zr", 0.678, 0.1583, 0.9304], ["O", 0.4869, 0.5083, 0.6606], ["O", 0.81, 0.0749, 0.7134], ["O", 0.6586, 0.9831, 0.9115], ["O", 0.3319, 0.0212, 0.7071], ["O", 0.4922, 0.8533, 0.7084], ["O", 0.8449, 0.3035, 0.9082], ["O", 0.5035, 0.9759, 0.8181], ["Sr", 0.8126, 0.8657, 0.926], ["Zr", 0.7476, 0.7487, 0.8144], ["O", 0.0957, 0.6462, 0.8971], ["Zr", 0.3385, 0.4437, 0.6928], ["Zr", 0.001, 0.3294, 0.9324], ["O", 0.1727, 0.4438, 0.7127], ["O", 0.0686, 0.1501, 0.716]]}, "definitions": "The barrier for holes is the channel's valence edge less the insulator's, and that for electrons is the insulator's conduction edge less the channel's. By our own rule, the glass's valence edge passes over one filled level for every 20 anions, which in oxides usually puts it 0.2 to 0.7 eV under the highest, and with nitrogen can put it further. Its conduction edge passes over up to as many empty levels that are spread over fewer than ten atoms.", "run_times": ["r²SCAN and HSE06 on the channel's crystal (4 atoms): 11 s on 16 vCPUs (Intel Xeon).", "melt, quench and vibrations of the glass with PET-MAD, 6 runs (98 atoms): 1,783 to 4,442 s each on 4 vCPUs (AMD EPYC).", "r²SCAN relaxation of the glass in the DFT code, 6 runs (98 atoms): 86 to 854 s each on 16 vCPUs (AMD EPYC).", "levels of the glass in the DFT code, once with HSE06 and twice with dielectric-dependent PBE0, 6 runs (98 atoms): 192 to 297 s each on 16 vCPUs (AMD EPYC, Intel Xeon).", "melt and quench of the insulator on the channel with PET-MAD, 10 runs (275 atoms): 1,484 to 3,300 s each on 16 vCPUs (AMD EPYC).", "r²SCAN relaxation of the stack in the DFT code, 10 runs (365 atoms): 308 to 702 s each on 16 vCPUs (AMD EPYC, Intel Xeon)."]}